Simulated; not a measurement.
{"formula": "Sc3PtN", "space_group": "Pnma", "property": "orbital make-up of the electronic states", "method": {"name": "r²SCAN, with Löwdin's projections of the states", "program": "our DFT code", "known_error": "In our tests on 61 crystals, our DFT code and VASP agreed within 0.05 eV on a centre and 1 point on a share nine times in ten, but another choice of orbitals often changes a share by 10 to 60% of itself, and typically moves a centre by 0.1 eV, or by 0.3 for an early metal's d and 0.7 for a metal's p."}, "notes": ["Our DFT code projects the states on free atoms' orbitals, made orthogonal by Löwdin's method, and our own script averages over energy, so counts and shares are approximate.", "A shell's centre is the mean energy of the middle 80% of its filled states, over all its element's atoms, and its marks are the means around their 10% and 90% points. Its count includes its share of the bonds, so a formally empty shell has one too.", "What a shell has below the lowest energy that is counted, as in the 2s bands of N, O and F, is left out, so its count can be short.", "Energies are from the Fermi level, and states are counted down to −12 eV. A shell may have gaps between its marks, so its centre is a mean and needn't be a level. Weight in a distant band can pull a mark far out, and the centre too.", "Densities of states are of both spins, and are converged to about 5%, except beside narrow peaks and in dips. Those at the Fermi level are averaged over about 0.1 eV, so beside a steep edge they take in its tail.", "The rest of the states lies in shells that aren't named, such as most elements' outer s, or in no orbital, as between the atoms. Most metals' empty p shells aren't projected on, so their neighbours' counts and shares take in part of that weight.", "The d shell of Sc is wide enough to take in part of the neighbours' states, so its weight in the filled states and at the Fermi level can be too high.", "These states are calculated without spin–orbit coupling, which would split Pt 5d."], "values": {"filled_shells": {"Sc 3d": {"electrons_per_atom": 1.7, "centre_eV": -2.38, "lower_mark_eV": -4.7, "upper_mark_eV": -0.2}, "Pt 5d": {"electrons_per_atom": 9.0, "centre_eV": -3.52, "lower_mark_eV": -4.1, "upper_mark_eV": -2.9}, "N 2p": {"electrons_per_atom": 4.3, "centre_eV": -4.0, "lower_mark_eV": -5.3, "upper_mark_eV": -2.8}}, "states_at_the_fermi_level_per_eV_per_atom": 0.85, "mean_states_per_eV_per_atom_in_ranges_from_the_fermi_level": {"−1.5 to 0 eV": 0.5, "−0.3 to 0 eV": 0.82, "0 to 0.3 eV": 0.69, "0 to 1.5 eV": 0.57}, "shares_at_the_fermi_level_percent": {"Sc 3d": 76, "Pt 5d": 4, "N 2p": 1, "the rest": 19}, "states_at_the_fermi_level_per_eV_per_atom_of_its_element": {"Sc 3d": 1.07, "Pt 5d": 0.16, "N 2p": 0.039}}, "structure": {"cell": {"a": 6.138, "b": 8.748, "c": 6.119}, "sites": [["Sc", "4c", 0.0153, 0.25, 0.0609], ["Sc", "8d", 0.2039, 0.0304, 0.7027], ["Pt", "4c", 0.4724, 0.25, 1.0001], ["N", "4a", 0, 0, 0]], "relaxed_in": "r²SCAN", "starting_structure": "a calculated one from the Alexandria database"}, "ground_state": {"method": "r²SCAN", "program": "our DFT code", "energy_above_hull_meV_per_atom": 19, "magnetic_order": "none"}, "notes_on_the_results": {"notes": ["Within 1.5 eV of the Fermi level the density of states, per eV and atom and averaged over about 0.1 eV, is highest (1.21) at the upper end of that range. Within 1.5 eV of the Fermi level it is lowest (0.17) at the lower end of that range."]}, "run_times": {"this_property": ["Our DFT code, r²SCAN single point with density of states (20 atoms, 144 k-points, 968-point k-mesh for the density of states): 50 s on 16 vCPUs (AMD EPYC)."]}}